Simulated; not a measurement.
{"formula": "CsCeSiS4", "space_group": "Pnma", "property": "surface energy and band edges", "of": {"face": "(1 0 0)", "termination": "Cs, with S at 1.05 Å beneath it as cut"}, "method": {"name": "r²SCAN+rVV10 on a slab", "program": "dft"}, "notes": ["The cut breaks 18.6 Cs–S (3.63 to 4.22 Å) bonds per nm², for the two new faces together.", "The slab is bare and stoichiometric. A learned potential (PET-OMat) chose its cut and starting positions, from which r²SCAN+rVV10 relaxed it, with its middle held.", "The remaining notes are on the crystal's structure and ground state.", "r²SCAN leaves the 4f electron of trivalent Ce at the Fermi level, which can make an insulator a metal. A partly filled 4f shell has several states in r²SCAN, and a calculation can end in one that is up to 0.1 eV per atom above the lowest.", "r²SCAN+rVV10 can choose the wrong magnetic order, or give one to a crystal that really has none."], "caution": "Some of these results are doubtful; see the notes after them.", "values": {"surface_energy_J_per_m2": null, "ionisation_energy_eV": null, "electron_affinity_eV": null}, "structure": {"cell": {"a": 17.785, "b": 6.665, "c": 6.46}, "sites": [["Cs", "4c", 0.217, 0.25, 0.0082], ["Ce", "4c", 0.4769, 0.25, 0.2118], ["Si", "4c", 0.4124, 0.25, 0.7152], ["S", "4c", 0.0283, 0.25, 0.8676], ["S", "4c", 0.3421, 0.25, 0.4539], ["S", "8d", 0.1056, 0.4988, 0.4114]], "relaxed_in": "r²SCAN+rVV10", "starting_structure": "a calculated one from the Materials Project", "slab": {"atoms": 56, "thickness_A": 35.6, "surface_cell": {"a": 6.46, "b": 6.66, "gamma": 90.0}}}, "ground_state": {"method": "r²SCAN+rVV10", "program": "dft", "energy_above_hull_meV_per_atom": 0, "magnetic_order": "ferromagnetic", "kind_of_order_is_decided_in_this_method": false}, "notes_on_the_results": {"notes": ["Those differ slightly, which adds to the error of any difference between the runs, and can by itself fail a check.", "The slab, or the cell that it's set against, may not have kept the crystal's state of spins and orbitals. So its figures are unreliable, and none is given as a value.", "The remaining notes are on the crystal's structure and ground state.", "The magnetic order is undecided, since the lowest states are too close to rank with confidence.", "Beside the open 4f shell of trivalent Ce, the gap in r²SCAN+rVV10 usually opens at the 4f levels, and one of this size was typically a third of HSE06's in our tests."], "on_the_method": {"known_error": "None applies, since it gives no value."}}, "run_times": {"this_property": ["The learned potential PET-OMat, first guess at the structure, which DFT may not use (28 atoms): 17 s on 4 vCPUs (AMD EPYC).", "The learned potential PET-OMat, screening and relaxations of candidate slabs, 4 runs: from 71 s (at most 96 atoms, 1 face) to 8.6 min (at most 96 atoms, 13 faces) on 16 vCPUs, summing to 18 min.", "r²SCAN+rVV10 relaxation in a fixed cell (28 atoms, 16 k-points, spin-polarised, cell with vacuum, 5 steps): 7.4 min on 16 vCPUs (AMD EPYC).", "r²SCAN+rVV10 relaxation in a fixed cell, 3 runs (56 atoms, spin-polarised, cell with vacuum): from 84 min (8 k-points, 6 steps) to 2.4 h (16 k-points, 4 steps) on 32 vCPUs, summing to 6.2 h.", "r²SCAN+rVV10 single point, 4 runs (28 atoms, spin-polarised): from 1.9 min (50 k-points) to 4.6 min (25 k-points, cell with vacuum) on 16 vCPUs, summing to 14 min.", "r²SCAN+rVV10 single point, 3 runs (56 atoms, spin-polarised, cell with vacuum): from 63 min (25 k-points) to 95 min (10 k-points) on 32 vCPUs (Intel Xeon), summing to 4.1 h.", "r²SCAN+rVV10 relaxation in a fixed cell, with its SCF unconverged, 5 runs (spin-polarised, cell with vacuum): from 26 min (56 atoms, 8 k-points) to 2.5 h (84 atoms, 8 k-points) on 16 vCPUs, summing to 5.4 h.", "r²SCAN+rVV10 single point, with its SCF unconverged, 3 runs (56 atoms, spin-polarised, cell with vacuum): from 19 min to 37 min (both of those: 10 k-points) on 16 vCPUs (AMD EPYC), summing to 80 min.", "r²SCAN+rVV10 single point with band energies, with its SCF unconverged (56 atoms, 25 k-points, bands at 16 k-points, spin-polarised, cell with vacuum): 37 min on 16 vCPUs (Intel Xeon).", "r²SCAN+rVV10 single point with band energies (56 atoms, 25 k-points, bands at 16 k-points, spin-polarised, cell with vacuum): 2.5 h on 32 vCPUs (Intel Xeon).", "r²SCAN+rVV10 single point with band energies, 2 runs (28 atoms, bands at 1 k-point, spin-polarised): 77 s (12 k-points) and 1.9 min (36 k-points) on 16 vCPUs.", "r²SCAN+rVV10 relaxation in a fixed cell, out of memory (84 atoms, 8 k-points, spin-polarised, cell with vacuum): 2 s on 32 vCPUs (Intel Xeon).", "r²SCAN+rVV10 relaxation in a fixed cell, 2 runs (8 k-points, spin-polarised, cell with vacuum, 6 steps): 3.7 min (56 atoms) and 8.4 min (84 atoms) on 16 vCPUs.", "r²SCAN+rVV10 single point, 3 runs (spin-polarised, cell with vacuum): from 58 s (56 atoms, 3 k-points) to 6.6 min (84 atoms, 10 k-points) on 16 vCPUs (AMD EPYC), summing to 9.7 min.", "r²SCAN+rVV10 single point with band energies (84 atoms, 10 k-points, bands at 11 k-points, spin-polarised, cell with vacuum): 9.1 min on 16 vCPUs (AMD EPYC).", "HSE06 single point (28 atoms, 12 k-points, spin-polarised): 5.0 min on 32 vCPUs (Intel Xeon).", "HSE06 single point, with its SCF unconverged, 2 runs (56 atoms, 3 k-points, spin-polarised, cell with vacuum): 7.8 to 16 min each on 32 vCPUs.", "Together these used 558 vCPU-hours.", "These runs were for 4 cuts of its faces together."]}}